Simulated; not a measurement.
{"formula": "Ca3Se2S", "space_group": "Immm", "property": "lattice thermal conductivity", "of": {"temperature_K": 600}, "method": {"name": "the phonons' Boltzmann equation with three-phonon, four-phonon and isotope scattering, and wave-like tunnelling between branches, on forces from r²SCAN+rVV10", "program": "The DFT code, phono3py 4.13 and FourPhonon 1.3, with our own scripts for the force constants", "known_error": "In our test of r²SCAN near 300 K on 44 crystals that are bonded in three dimensions, it lay typically 13% above single crystals' measured values and 50% above polycrystals', and one in ten was off by a factor of 2."}, "notes": ["Se and S are ordered here on sites with like surroundings, over which a real sample may mix them at random. The conductivity is the ordered model's. Scattering by disorder is left out, so the disordered alloy's may be several times lower, above all where it mixes unlike masses.", "The conductivity is a mean over directions, for the perfect lattice as it is at 0 K, whether or not that survives to this temperature.", "The force constants were fitted to the forces in 156 randomly displaced supercells, with Born charges found by perturbation theory with r²SCAN.", "The strongest bonds set the cubic forces' share, which says little of a loosely held atom.", "The carriers' medians are weighted by the heat that each mode carries, and that of the free path needn't be the product of the other two. These medians follow whichever modes still carry the heat, so more scattering can raise them.", "Branches are counted from the lowest at each wavevector.", "The phonons' mesh has 2,210 wavevectors, and a listed mode's share of the heat is that of all its equivalent wavevectors together. The modes nearest Γ also stand for the longer waves that the mesh misses, so their shares, and those of the lowest frequencies, depend on the mesh.", "Tunnelling between branches is in the conductivity, and is left out of the shares of the heat and of the medians.", "An element's sites are numbered in the order in which the structure lists them.", "Wavevectors q are in the reciprocal axes of the conventional cell.", "The remaining notes are on the crystal's structure and ground state.", "The gap in r²SCAN+rVV10 is typically 20 to 30% too narrow, by our tests."], "structure": {"cell": {"a": 4.118, "b": 5.836, "c": 12.373}, "sites": [["Ca", "2a", 0, 0, 0], ["Ca", "4i", 0, 0, 0.3394], ["Se", "4j", 0.5, 0, 0.1677], ["S", "2d", 0.5, 0, 0.5]], "relaxed_in": "r²SCAN+rVV10", "starting_structure": "a calculated one from the Alexandria database"}, "values": {"conductivity_W_per_m_K": 5.4, "conductivity_by_axis_W_per_m_K": {"a": 5.3, "b": 6.1, "c": 4.7}, "isotopically_pure_conductivity_W_per_m_K": 5.5, "conductivity_in_100_nm_grains_W_per_m_K": 3.6, "conductivity_by_axis_within_one_100_nm_grain_W_per_m_K": {"a": 3.8, "b": 4.2, "c": 3.0}, "frequency_below_which_heat_is_carried_in_100_nm_grains_cm-1": {"50%": 92, "90%": 156}, "percent_of_heat_by_the_lowest_three_branches_in_100_nm_grains": 66, "lattice_thermal_diffusivity_mm2_per_s": 3.3, "isochoric_heat_capacity_MJ_per_m3_K": 1.65, "heat_carriers": {"median_free_path_nm": 20, "median_speed_km_per_s": 2.7, "median_lifetime_ps": 7.6, "percent_of_heat_capacity_that_carries_half_the_heat": 2.2}, "frequency_below_which_heat_is_carried_cm-1": {"50%": 70, "90%": 136}, "percent_of_heat_by_frequency_cm-1": {"0 to 20": 12, "20 to 40": 19, "40 to 60": 13, "60 to 80": 13, "80 to 100": 13, "100 to 120": 13, "120 to 140": 8, "140 to 160": 3, "160 to 180": 2, "over 180": 5}, "percent_of_heat_by_branch": {"1": 40, "2": 19, "3": 17, "4": 6, "5": 4, "6": 4, "7 to 18": 9}, "modes_that_carry_the_most_heat": [{"branch": 1, "at": "q = (0, 1/13, 0)", "equivalent_wavevectors": 2, "frequency_cm-1": 13, "speed_km_per_s": 3.0, "lifetime_ps": 470, "percent_of_heat": 3.1}, {"branch": 2, "at": "q = (0, 1/13, 0)", "equivalent_wavevectors": 2, "frequency_cm-1": 13, "speed_km_per_s": 3.0, "lifetime_ps": 440, "percent_of_heat": 3.0}, {"branch": 1, "at": "q = (1/17, 0, 0)", "equivalent_wavevectors": 2, "frequency_cm-1": 14, "speed_km_per_s": 3.0, "lifetime_ps": 380, "percent_of_heat": 3.0}, {"branch": 1, "at": "q = (0, 0, 1/5)", "equivalent_wavevectors": 2, "frequency_cm-1": 16, "speed_km_per_s": 3.0, "lifetime_ps": 280, "percent_of_heat": 2.6}, {"branch": 1, "at": "q = (1/17, 1/13, 1/5)", "equivalent_wavevectors": 8, "frequency_cm-1": 25, "speed_km_per_s": 3.0, "lifetime_ps": 100, "percent_of_heat": 2.5}, {"branch": 1, "at": "q = (1/17, 0, 1/5)", "equivalent_wavevectors": 4, "frequency_cm-1": 22, "speed_km_per_s": 2.9, "lifetime_ps": 180, "percent_of_heat": 2.4}, {"branch": 2, "at": "q = (1/17, 0, 1/5)", "equivalent_wavevectors": 4, "frequency_cm-1": 22, "speed_km_per_s": 3.0, "lifetime_ps": 130, "percent_of_heat": 1.9}, {"branch": 3, "at": "q = (0, 1/13, 1/5)", "equivalent_wavevectors": 4, "frequency_cm-1": 37, "speed_km_per_s": 5.2, "lifetime_ps": 31, "percent_of_heat": 1.4}], "heat_capacity_weighted_anharmonic_linewidth_percent_of_frequency": 2.2, "that_linewidth_without_four_phonon_scattering_percent": 1.1, "cubic_forces_at_classical_thermal_displacements_percent_of_harmonic": 24, "four_phonon_percent_of_heat_carrying_phonons_scattering": 15, "tunnelling_percent_of_conductivity": 4}, "ground_state": {"method": "r²SCAN+rVV10", "program": "dft", "energy_above_hull_meV_per_atom": 8, "magnetic_order": "none"}, "notes_on_the_results": {"notes": ["The conductivity would be 24% higher without four-phonon scattering, and unchanged in the relaxation-time approximation.", "Our own correction for the longest sound waves, which phono3py's mesh samples poorly, gives 9% of the conductivity.", "The grains' walls are taken to scatter every phonon. The conductivity in grains includes 0.21 W/(m K) of tunnelling, which was calculated again with the walls' scattering added to the modes' widths. The values by axis within one grain include tunnelling.", "Tunnelling isn't calculated again for the mean values without four-phonon scattering and with one isotope of each element, but is held at 0.21 W/(m K).", "By the fitted force constants, the lowest optical mode at Γ is 116 cm⁻¹, moving the atoms mostly along b, with 73% of its kinetic energy on Se and 27% on Ca (27% on Ca2); and the lowest mode of the waves that double the cell, at the zone-boundary point q = (0, 0, 1), is 72 cm⁻¹, moving the atoms mostly along b, with 71% of its kinetic energy on Se and 29% on Ca (29% on Ca2). A mode can be low because its atoms are heavy, so these shares needn't show which atom is held most loosely.", "A separate calculation of its harmonic spectrum, by frozen waves, found no imaginary mode at its own wavevectors."]}, "run_times": {"this_property": ["Drawing of randomly displaced supercells: 1 s on 4 vCPUs (AMD EPYC).", "r²SCAN+rVV10 single point, 74 runs: from 7 s to 19 s (both of those: 30 atoms, 9 k-points) on 16 vCPUs, summing to 12 min.", "r²SCAN+rVV10 single point, 86 runs: from 9 s (18 atoms, 12 k-points) to 28 s (30 atoms, 8 k-points) on 4 vCPUs (AMD EPYC), summing to 23 min.", "r²SCAN DFPT permittivity and Born charges with their ground state (6 atoms, 64 k-points, further k-points of its own for the field's response): 30 s on 4 vCPUs (AMD EPYC).", "phono3py and FourPhonon, phonon Boltzmann transport with three-phonon scattering and randomly sampled four-phonon processes, after a fit of force constants to given forces (6 atoms, 2,210 three-phonon q-points): 6.8 min on 16 vCPUs (AMD EPYC).", "Together these used 6.6 vCPU-hours."]}}